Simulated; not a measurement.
{"formula": "K3Sc2RhO6", "space_group": "C2/m", "property": "relaxed structure and formation energy", "method": {"name": "r²SCAN", "program": "dft", "known_error": "On oxides and halides in our tests, it missed measured formation enthalpies by 0.07 eV per atom and volumes by 1% on average. Its competing phases and elements may have used any of our builds. Put on one zero, their energies agreed within 0.13 meV per atom in nine of ten, but about one magnetic run in fifty ended in another state."}, "notes": ["A learned potential took the relaxation's first steps, and DFT finished it. No distortion of lower symmetry was looked for, except any that an order of spins or orbitals brings, so the crystal may be unstable against one.", "The hull is built from a list of measured and predicted phases of these elements, in the same method. Most of those were relaxed by a learned potential and then loosely by DFT, which in a few left the potential's cell as it was.", "In our tests the cohesive energies of 22 transition metals missed by 0.4 eV per atom on average, and a compound carries its elements' errors in proportion.", "A label such as K1 counts that element's sites, in the structure's order.", "The formation energy is relative to bcc K, hcp Sc (ferromagnetic in r²SCAN, unlike the real metal; the moments lower that metal by about 40 meV per Sc atom), fcc Rh and O₂ molecules.", "Our list of phases has no other structure of this formula, so none was compared.", "In our tests on compounds of Rh, Ir, Pd, Pt or Au with oxygen or a halogen, the gap in r²SCAN was typically 30 to 50% narrower than HSE06's, which may itself be too wide."], "values": {"formation_energy_eV_per_atom": -2.421, "energy_above_hull_meV_per_atom": 22, "cohesive_energy_eV_per_atom": 5.18, "band_gap_eV": 2.37, "gap_is_direct": false, "least_direct_gap_eV": 2.46, "density_g_per_cm3": 4.25, "volume_Å3_per_atom": 13.21, "magnetic_order": "none", "dimensions_of_bonding": 3, "is_polar": false, "nearest_neighbours_Å": {"Rh–O": 2.13, "Sc–O": 2.13, "K–O": 2.65}, "neighbours": {"K1": "6 O (4 at 2.66 and 2 at 2.67 Å)", "K2": "6 O (2 at 2.65, 2 at 2.66 and 2 at 2.69 Å)", "Sc": "6 O (4 at 2.13 and 2 at 2.14 Å) [ScO₆ octahedron, angles 84 to 96°]", "Rh": "6 O at 2.13 Å [RhO₆ octahedron, angles 84 to 96°]", "O1": "1 Rh at 2.13 Å, 2 Sc at 2.13 Å and 3 K (2 at 2.65 and 1 at 2.67 Å)", "O2": "1 Rh at 2.13 Å, 2 Sc at 2.13 and 2.14 Å and 3 K (2 at 2.66 and 1 at 2.69 Å)"}, "shortest_distances_of_other_pairs_Å": {"K–K": 3.11, "Sc–Rh": 3.17, "Sc–Sc": 3.17, "K–Rh": 3.52, "K–Sc": 3.54}, "lowest_mixture_of_other_formulas": [{"formula": "KScO2", "space_group": "R-3m", "share_of_atoms": 0.667, "formation_energy_eV_per_atom": -3.025, "structure_is_from": "the Materials Project"}, {"formula": "KRhO2", "space_group": "R-3m", "share_of_atoms": 0.333, "formation_energy_eV_per_atom": -1.278, "structure_is_by_analogy": true}], "energy_above_that_mixture_meV_per_atom": 22}, "structure": {"cell": {"a": 5.499, "b": 9.518, "c": 6.328, "beta": 106.77}, "sites": [["K", "2a", 0, 0, 0], ["K", "4g", 0, 0.3368, 0], ["Sc", "4h", 0, 0.1669, 0.5], ["Rh", "2d", 0, 0.5, 0.5], ["O", "4i", 0.2274, 0, 0.6795], ["O", "8j", 0.2262, 0.3338, 0.6804]], "relaxed_in": "r²SCAN", "before_relaxation": {"source": "a calculated one from the Alexandria database", "space_group": "C2/m", "cell": {"a": 5.567, "b": 9.635, "c": 6.388, "beta": 106.83}, "sites": [["K", "2a", 0, 0, 0], ["K", "4g", 0, 0.3368, 0], ["Sc", "4h", 0, 0.1669, 0.5], ["Rh", "2d", 0, 0.5, 0.5], ["O", "4i", 0.226, 0, 0.6797], ["O", "8j", 0.227, 0.3331, 0.6805]]}}, "notes_on_the_results": {"notes": ["Through its 6 O, Sc shares edges with 3 Sc and 3 Rh. Through its 6 O, Rh shares edges with 6 Sc. That count leaves out K.", "No moments survive from a start with parallel spins.", "The band gap is indirect, from the zone-boundary point k = (0, 1, 0) to a point near k = (0.49, 0, −0.51). The least direct gap lies at a point near k = (0.25, 0.61, 0.2). Here k is in the reciprocal axes of the conventional cell."]}, "run_times": {"relaxation_and_ground_state": ["The learned potential PET-MAD, first guess at the structure, which DFT may not use (12 atoms): 12 s on 4 vCPUs (AMD EPYC).", "r²SCAN single point, 2 runs (12 atoms): 18 s (63 k-points, spin-polarised) and 24 s (240 k-points) on 4 vCPUs (Intel Xeon).", "r²SCAN relaxation (12 atoms, 63 k-points, 4 steps): 16 s on 4 vCPUs (Intel Xeon).", "r²SCAN single point with band energies (12 atoms, 63 k-points, bands at 136 k-points): 7 s on 16 vCPUs (Intel Xeon).", "r²SCAN single point with band energies, 2 runs (12 atoms, 63 k-points): 11 s (bands at 30 k-points) and 19 s (bands at 60 k-points) on 4 vCPUs (Intel Xeon).", "Together these used 8.5 vCPU-minutes."]}}